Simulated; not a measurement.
{"formula": "KEuHgSb", "space_group": "F-43m", "property": "refractive index and optical absorption", "method": {"name": "r²SCAN+rVV10 by independent particles, moved to HSE06's gap, without excitons, local fields, phonons or spin–orbit coupling", "program": "dft", "known_error": "We have no test on magnets, and in our tests on 54 other crystals with direct gaps over 1.2 eV, it missed the refractive index measured below the gap by 3% on average."}, "notes": ["Spin–orbit coupling, which is left out, may change the gap and this spectrum.", "The onsets share the error of HSE06's gap. In our tests on three rock-salt chalcogenides of divalent europium, HSE06's gap was 1 to 1.5 eV narrower than the measured one, and we have no test on its other compounds.", "Coordinates of k are in the reciprocal axes of the conventional cell.", "The remaining notes are on the crystal's structure and ground state.", "r²SCAN can make the volume of a compound of divalent Eu 5% too small.", "r²SCAN puts europium's filled 4f states too high, so the real gap may be much wider than r²SCAN's.", "The ground state's two gaps alone don't show whether spin–orbit coupling has inverted the bands.", "With spin–orbit coupling a gap in r²SCAN+rVV10 is usually too narrow, unless the bands are inverted, so it needn't be nearer the real one than the gap without.", "r²SCAN+rVV10 can choose the wrong magnetic order, or give one to a crystal that really has none."], "caution": "Some of these results are doubtful; see the notes after them.", "values": {"refractive_index_at_long_wavelengths": 3.79, "electronic_permittivity": 14.4, "refractive_index_at_589_nm": 3.89, "abbe_number": null, "onset_of_direct_absorption_at_1_per_μm_eV": 1.37, "onset_above_band_gap_eV": 0.28, "onset_of_direct_absorption_at_10_per_μm_eV": 1.39, "direct_absorption_at_589_nm_per_μm": 13, "efficiency_of_an_ideal_solar_cell_0.5_μm_thick_by_direct_absorption_percent": 24.8}, "structure": {"cell": {"a": 7.917}, "sites": [["K", "4a", 0, 0, 0], ["Eu", "4b", 0.5, 0.5, 0.5], ["Hg", "4c", 0.25, 0.25, 0.25], ["Sb", "4d", 0.75, 0.75, 0.75]], "relaxed_in": "r²SCAN+rVV10", "starting_structure": "a calculated one from the Alexandria database"}, "ground_state": {"method": "r²SCAN+rVV10", "program": "dft", "energy_above_hull_meV_per_atom": 48, "magnetic_order": "ferromagnetic"}, "notes_on_the_results": {"notes": ["Every transition is moved up by 0.88 eV, which makes the least direct gap 1.37 eV, as in HSE06. The band gap in HSE06 is 1.09 eV, and without phonons nothing is absorbed between the two.", "The transition across r²SCAN+rVV10's least direct gap, at a point near k = (0.39, 0.03, 0), is weak: its Kane energy 2|p|²/m is 0.97 eV, as a mean over polarisations. The first transition at that point whose mean Kane energy is 1 eV or more lies 1.08 eV higher. But absorption is strong just above that gap, so the transition across the least direct gap doesn't describe the edge.", "Up to 8 eV, the mean ε₂, smoothed by 0.1 eV, has peaks of 15 at 1.6 eV, 31 at 2.5 eV and 7.1 at 7.4 eV.", "Light of 589 nm lies above the direct gap, so the index there is the real part of a complex one, which we haven't tested and which can change fast with the wavelength. The index rises by 1.2233 from 656 to 486 nm, for an Abbe number of 2.4, which doesn't count, since the crystal absorbs at or near those wavelengths.", "Sunlight (AM1.5G) offers 44.4 mA/cm² above the band gap of 1.09 eV, of which a film 500 nm thick on a mirror, with no reflection at its front, absorbs 34.1 by direct transitions. With only the radiative loss of a perfect absorber with that gap, a film's efficiency would be 24.8%. That is as uncertain as the absorption near the edge.", "The shift exceeds the gap that it corrects, so the strength of the absorption near the edge is uncertain. Where that absorption is strong, the index is uncertain too, even at long wavelengths. In a magnet one shift for all transitions is crude, and those within an ion's own shell, which colour many such crystals, are missing. If p, d or f levels of Hg and Sb form a band edge, spin–orbit coupling mixes them, which can brighten a weak or forbidden transition, though not one that parity forbids. r²SCAN+rVV10 misplaces the f levels of Eu, so the transitions from or to them are unreliable."]}, "run_times": {"this_property": ["HSE06 single point with band energies (4 atoms, 4×4×4 k-mesh, bands at 3 k-points, spin-polarised): 66 s on 16 vCPUs (Intel Xeon).", "r²SCAN+rVV10 single point with independent-particle optics (4 atoms, 432 k-points, 69 bands, k·p interpolation between the k-points, spin-polarised): 86 s on 4 vCPUs (Intel Xeon).", "r²SCAN+rVV10 single point with independent-particle optics (4 atoms, 432 k-points, 1 k-point for the optics, 19 empty bands, spin-polarised): 55 s on 4 vCPUs (Intel Xeon).", "Together these used 27 vCPU-minutes."]}}